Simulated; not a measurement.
{"formula": "ZnBe2Se3", "space_group": "Cc", "property": "core-level shift in X-ray photoemission", "of": {"line": "Zn 2p", "reference": "zinc, in space group 194"}, "method": {"name": "r²SCAN without spin–orbit coupling, with a core electron taken out of one atom in a supercell of 36 atoms, and the valence electrons relaxed (ΔSCF). Our own script subtracts the reference crystal's result", "program": "VASP 6.6.1, with our DFT code and pydefect 0.10.1 for a charged supercell's images", "known_error": "In our tests on 31 lines of mostly covalent crystals with a gap and no oxygen or halogen, it missed the measured shifts by 0.3 eV on average, usually too high, and by about 0.9 in diamond, AlN and ZnS, while in ionic oxides most shifts were about 1 eV too high."}, "notes": ["The hole leaves the supercell charged. The screening part includes a correction of +0.40 eV for its periodic images, with the electrons' permittivity of 5.8 to 5.9 that our DFT code gives in r²SCAN.", "Counted from the valence band's top, as the known error's measurements of such crystals are too, a shift tells as much of that top as of the atom's charge. Counted from the Fermi level, as most spectra are, the line would lie higher by up to that top's real distance from the conduction band. The top is r²SCAN's, whose error differs between kinds of state, so a small shift between two crystals with unlike tops may be the functional's.", "A positive shift is a higher binding energy than the reference's. The initial-state part is from the level's depth in the ground state, and the screening part is positive where the hole is screened less well than in the reference. Satellites, vibrations and surfaces are left out.", "The level's depth is from the crystal's own cell, and the screening part from two runs of the supercell with the same settings, with the hole and without. There the hole's atom is a species of its own, and the others may have softer PAW files.", "The reference was calculated at its measured structure.", "The remaining notes are on the crystal's structure and ground state.", "The gap in r²SCAN is typically 20 to 30% too narrow, by our tests."], "structure": {"cell": {"a": 6.517, "b": 11.322, "c": 6.505, "beta": 109.1}, "sites": [["Zn", "4a", 0, 0.0863, 0], ["Be", "4a", -0.0002, 0.4167, 0.0014], ["Be", "4a", 0.002, 0.2543, 0.502], ["Se", "4a", 0.1047, 0.4183, 0.3682], ["Se", "4a", 0.1349, 0.2621, 0.8701], ["Se", "4a", 0.1394, 0.0951, 0.3934]], "relaxed_in": "r²SCAN", "starting_structure": "a calculated one from the Alexandria database"}, "values": {"binding_energy_from_the_valence_band_top_eV": 1021.17, "binding_energy_shift_eV": -0.63, "initial_state_part_eV": -1.78, "screening_part_eV": 1.15, "counted_from": "the valence band's top", "reference_counted_from": "the Fermi level"}, "ground_state": {"method": "r²SCAN", "program": "our DFT code", "energy_above_hull_meV_per_atom": 14, "magnetic_order": "none"}, "run_times": {"this_property": ["Our DFT code, r²SCAN DFPT permittivity and Born charges with their ground state (12 atoms, 36 k-points, further k-points of its own for the field's response): 27 s on 16 vCPUs (AMD EPYC).", "pydefect, image-charge correction: 2 s on 4 vCPUs (AMD EPYC).", "Its runs, timed or not, include those on its reference."]}}